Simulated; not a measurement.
{"formula": "LaMg3P3", "space_group": "P6_3/mmc", "property": "refractive index and optical absorption", "method": {"name": "r²SCAN by independent particles, moved to HSE06's gap, without excitons, local fields, phonons or spin–orbit coupling", "program": "dft", "known_error": "In our tests on 54 crystals with direct gaps over 1.2 eV, it missed the refractive index measured below the gap by 3% on average, while Abbe numbers were about a quarter too high, and absorption near the edge was often only half the measured."}, "notes": ["r²SCAN misplaces the f levels of La, so the transitions from or to them are unreliable.", "The onsets share the error of HSE06's gap. In our tests on 150 semiconductors to which it gave 1 to 4 eV, HSE06 missed the measured gap by 0.3 eV on average, and was up to about 1 eV too narrow in ionic ones.", "The remaining notes are on the crystal's structure and ground state.", "The gap in r²SCAN is typically 20 to 30% too narrow, by our tests."], "caution": "Some of these results are doubtful; see the notes after them.", "structure": {"cell": {"a": 4.254, "c": 21.065}, "sites": [["La", "2a", 0, 0, 0], ["Mg", "2c", "1/3", "2/3", 0.25], ["Mg", "4f", "1/3", "2/3", 0.6322], ["P", "2d", "1/3", "2/3", 0.75], ["P", "4f", "1/3", "2/3", 0.0834]], "relaxed_in": "r²SCAN", "starting_structure": "a calculated one, made by putting other elements into a structure from the Materials Project or the Crystallography Open Database and relaxing it with the learned potential PET-OMat"}, "values": {"refractive_index_at_long_wavelengths": 2.84, "electronic_permittivity": 8.07, "refractive_index_at_589_nm": 3.5, "refractive_index_at_589_nm_by_polarisation": {"across c": 3.45, "along c": 3.6}, "birefringence_at_long_wavelengths": 0.024, "birefringence_at_589_nm": 0.142, "abbe_number": null, "onset_of_direct_absorption_at_1_per_μm_eV": 2.07, "onset_above_band_gap_eV": 0.63, "onset_of_direct_absorption_at_10_per_μm_eV": 2.43, "direct_absorption_at_589_nm_per_μm": 1.7, "efficiency_of_an_ideal_solar_cell_0.5_μm_thick_by_direct_absorption_percent": 14.5}, "ground_state": {"method": "r²SCAN", "program": "dft", "energy_above_hull_meV_per_atom": 19, "magnetic_order": "none"}, "notes_on_the_results": {"notes": ["Every transition is moved up by 0.33 eV, which makes the least direct gap 1.93 eV, as in HSE06. The band gap in HSE06 is 1.44 eV, and without phonons nothing is absorbed between the two.", "The transition across r²SCAN's least direct gap, at M, is weak: its Kane energy 2|p|²/m is 0.13 eV, as a mean over polarisations (0.20 across c and 0.00 along c). The first transition at that point whose mean Kane energy is 1 eV or more lies 0.61 eV higher.", "Some polarisation reaches 1 per μm at 2.02 eV, and at 2.11 eV all of them do, a spread of 0.09 eV. By axis, it is first reached at 2.02 eV across c and 2.11 eV along c.", "Up to 9 eV, the mean ε₂, smoothed, has peaks of 9.2 at 3.1 eV and 15 at 5.4 eV.", "Light of 589 nm lies above the direct gap, so the index there is the real part of a complex one, which we haven't tested and which can change fast with the wavelength. The mean index rises by 0.5738 from 656 to 486 nm, for an Abbe number of 4.4, which doesn't count, since the crystal absorbs at or near those wavelengths.", "Sunlight (AM1.5G) offers 31.4 mA/cm² above the band gap of 1.44 eV, of which a film 500 nm thick on a mirror, with no reflection at its front, absorbs 14.1 by direct transitions. With only the radiative loss of a perfect absorber with that gap, a film's efficiency would be 14.5%. With so indirect a gap a real film also absorbs with a phonon's help, as silicon does, and could be far more efficient."]}, "run_times": {"this_property": ["HSE06 single point with band energies (14 atoms, 98 k-points, bands at 2 k-points): 39 s on 16 vCPUs (AMD EPYC).", "r²SCAN single point with independent-particle optics, 2 runs (14 atoms, 98 k-points): 17 s (1 k-point for the optics, 49 empty bands) and 6.1 min (86 empty bands) on 4 vCPUs (AMD EPYC).", "Together these used 36 vCPU-minutes."]}}